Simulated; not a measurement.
{"property": "adsorption energy", "adsorbate": "CO2", "adsorbate_name": "carbon dioxide", "adsorbate_formula": "CO2", "surface": "bare rutile SnO₂(110)", "series": ["Adsorption of oxidants on bare rutile SnO₂(110), changing the oxidant", "Adsorption of CO2 on bare oxides, changing the oxide", "Adsorption of CO2 on rutile SnO₂(110), changing how the surface is ended"], "definition": "The energy of the slab with one adsorbate, less those of the relaxed clean slab and the free adsorbate, so that a negative one means binding. It has no zero-point, thermal or spin–orbit term.", "method": "Plane-wave PAW DFT, with a dipole correction and Gaussian smearing of 0.01 eV, extrapolated to none. r²SCAN+rVV10 relaxed the slabs at a cutoff of 570 eV with the Γ point. rev-vdW-DF2, RPBE-D3, HSE06-D3 and ωB97M-V are self-consistent single points on those structures, at 510 eV (570 for ωB97M-V). D3 is the dftd3 library's, with zero damping for RPBE and Becke–Johnson damping for HSE06. The free adsorbate is in a box, at Γ. The DFT code's cutoffs are the middle of a smooth edge, and its single points have its search for lower electronic states. The slab's runs have no spin, and that with the adsorbate was tested for a magnetic state.", "slab": "The slab was cut from the bulk crystal, with 4 trilayers, of which the lowest 2 are held. Its back is bare and relaxed. Its cell has 96 O and 48 Sn, and one adsorbate on one side, which is 0.78 per nm².", "search": "The learned potential PET-MAD with D3 proposed poses from 80 starts and 24 further moves. DFT took a few steps in 8 trials, and went on to relax 4. The search was for the whole molecule, and didn't look for its reactions, whose products may lie much lower. Starts were put in contact, so a barrier may lie between the gas and a structure here.", "known_errors": "Against 25 measured energies of small molecules on bare MgO, TiO₂ and ZnO, r²SCAN+rVV10 passed our check. It missed them by 0.12 eV on average (20% of their mean), always binding too strongly, and changes between like cases by 0.08 eV (23%). The other methods' errors in the energies were 9% in rev-vdW-DF2, 17% in RPBE-D3, 24% in HSE06-D3 and 19% in ωB97M-V. In 76 adsorptions of molecules on silicon and, less often, its oxide and nitride, mostly weak ones, the mean differences from our values corrected to CCSD(T) were 8% (0.05 eV) for r²SCAN+rVV10, 10% for rev-vdW-DF2, 12% for ωB97M-V, 15% for RPBE-D3 and 17% for HSE06-D3. In 70 random cases, two searches that were at least as thorough as this one differed by over 0.05 eV in five (by up to 1.2 eV, or about 50%), and in a sixth only one of them found a minimum with the molecule whole. So a lower structure is missed in a few per cent or more. In 25 cases, 1.3 to 2 times the area moved the energy by 0.02 eV on average (1%), and 0.19 at most. In 27 cases on nine crystalline faces, a slab half as thick again moved it by 0.01 eV on average (1%) and 0.08 at most, but on rutile TiO₂(110) the thickness moved it by up to 0.3 eV (12%).", "notes": ["Binding on this face changes with the number of layers. On the bare slab, split water is bound about 0.1 eV (6%) more weakly than with five or six."], "adsorption_energy_eV": {"r²SCAN+rVV10": -0.8, "rev-vdW-DF2": -0.52, "RPBE-D3": -0.22, "HSE06-D3": -0.8, "ωB97M-V": -0.83}, "agreement": "The 5 functionals agree on the sign. They span 0.61 eV, or 76% of r²SCAN+rVV10's value.", "in_r²SCAN+rVV10": {"geometry": {"about": "A bond here is a distance within 0.4 Å of the sum of two covalent radii, or 0.3 Å with H.", "binding": "1 of its O is bonded to 1 Sn of the surface; its C is bonded to 1 O of the surface.", "bonds_to_the_surface": {"adsorbate O (which had bonds to 1 C) to surface Sn (which had bonds to 5 O)": {"ang": [2.06], "bond_index_ICOBI": [0.49]}, "adsorbate C (which had bonds to 2 O) to surface O (which had bonds to 2 Sn)": {"ang": [1.46], "bond_index_ICOBI": [0.82]}}, "height_of_its_lowest_O_over_the_outermost_O_ang": 0.57, "its_most_changed_bonds_free_and_adsorbed_ang": {"C–O": [[1.16, 1.301], [1.16, 1.187]]}, "angles_free_and_adsorbed_deg": {"at its bonded C": [[180.0], [127.9]]}, "largest_move_in_the_slab_but_for_H_ang": {"O": 0.37}, "shortest_distance_to_its_periodic_images_ang": 10.96}, "parts_of_the_energy_eV": {"straining_the_slab": 0.92, "straining_the_adsorbate": 2.59, "joining_the_two_in_those_shapes": -4.31}, "rVV10's_term_within_the_whole_eV": -0.22, "bader_charges_e": {"net_on_the_adsorbate's_atoms": -0.17, "at_its_closest_bonds_before_and_after": {"adsorbate O (which had bonds to 1 C)": [-1.17, -1.24], "surface Sn (which had bonds to 5 O)": [2.53, 2.61], "adsorbate C (which had bonds to 2 O)": [2.34, 2.24], "surface O (which had bonds to 2 Sn)": [-1.22, -1.2]}}, "dipole_of_the_free_adsorbate_debye": 0.0, "shift_of_the_vacuum_level_on_adsorption_eV": 0.58, "vibrations": {"about": "Harmonic and unscaled. The slab is fixed but for atoms bonded to the adsorbate (unless 6.5 or more times as heavy as their partner), so some modes are partly the slab's. The zero-point change is with all of it fixed. The adsorbed list has only modes with over 12% of their kinetic energy on the adsorbate. Modes against the surface are rough, and those under 100 cm⁻¹ aren't listed.", "free_per_cm": [2416, 1361, 668, 668], "adsorbed_per_cm": [1857, 1163, 795, 787, 687, 577, 420, 327, 240, 186, 157], "change_of_zero_point_energy_on_adsorption_eV": 0.05}, "other_relaxed_structures": [{"binding": "1 of its O is bonded to 1 Sn of the surface.", "closest_bonds": ["adsorbate O (which had bonds to 1 C) to surface Sn (which had bonds to 5 O), 2.39 Å"], "energy_from_the_same_zero_eV": -0.65}], "structure": {"about": "In Å, from the slab's nearest atom, with z along the outward normal.", "cell_ang": [[11.709, 0.0, 0.0], [4.018, 10.997, 0.0], [0.0, 0.0, 30.0]], "adsorbate": ["O -1.28 1.84 0.60", "C -0.59 0.83 1.05", "O -0.39 0.52 2.18"], "nearest_atoms_of_the_slab": ["O 0.00 0.00 0.00", "Sn -1.65 2.36 -1.35", "O 0.43 2.33 -1.54", "O -2.34 0.40 -1.54", "O -1.07 4.35 -1.17", "O -3.72 2.50 -1.17", "Sn -1.17 -1.26 -1.25", "Sn 1.58 0.67 -1.25", "O -2.42 -2.09 0.02", "O 2.79 1.55 0.02", "O 0.28 -0.40 -2.53"]}}, "orbital_levels_from_the_vacuum_eV": {"about": "A thin slab's edges differ from a thick crystal's, and may be those of either face. An empty level within 1.2 eV of the vacuum is left out.", "r²SCAN+rVV10": {"clean_slab_over_the_whole_zone": {"highest_filled": -7.83, "lowest_empty": -6.4}, "free_adsorbate": {"highest_filled": -9.39}, "with_the_adsorbate_on_the_mesh": {"highest_filled": -8.03, "lowest_empty": -6.95, "shares_of_those_on_the_adsorbate": [0.8, 0.0]}}, "HSE06": {"clean_slab_over_the_whole_zone": {"highest_filled": -8.64, "lowest_empty": -6.22}, "free_adsorbate": {"highest_filled": -10.29}, "with_the_adsorbate_on_the_mesh": {"highest_filled": -8.94, "lowest_empty": -6.79, "shares_of_those_on_the_adsorbate": [0.79, 0.0]}}}, "runs_below": "They are those on the slab with its adsorbate, and any that ran out of memory. The references' had like inputs, and are left out with their warnings. The first steps were stopped after six on purpose, which the DFT code can call a failure.", "run_times": ["search for poses with the learned potential PET-MAD-S 1.6.0 and D3 (147 atoms): 766 s on 16 vCPUs (Intel Xeon).", "r²SCAN+rVV10 first steps from several poses in the DFT code, 2 runs (147 atoms): 899 to 943 s each on 8 vCPUs (Intel Xeon).", "r²SCAN+rVV10 relaxation, 3 runs (147 atoms): 114 to 312 s each on 8 vCPUs (AMD EPYC).", "r²SCAN+rVV10 forces at displaced structures, for vibrations, in the DFT code (147 atoms): 932 s on 8 vCPUs (AMD EPYC).", "r²SCAN+rVV10 single point, 2 runs (147 atoms): 337 to 663 s each on 8 vCPUs (Intel Xeon).", "rev-vdW-DF2 and RPBE single points (147 atoms): 194 s on 8 vCPUs (Intel Xeon).", "HSE06 single point (147 atoms): 626 s on 8 vCPUs (AMD EPYC).", "ωB97M-V single point (147 atoms): 2,149 s on 8 vCPUs (Intel Xeon)."]}